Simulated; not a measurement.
{"formula": "CeNi2As2", "space_group": "I4/mmm", "property": "plasma frequency and Fermi velocity", "method": {"name": "r²SCAN", "program": "The DFT code and BoltzTraP2 26.3.1", "known_error": "In our tests on 28 metals, its plasma frequencies missed the measured ones by 13% in the median and were mostly too high, most of all in the magnets Fe and FeSn, at 1.7 and 2.6 times the measured."}, "notes": ["BoltzTraP2 interpolated the bands from 292 irreducible k-points. The sums over the Fermi surface are at 300 K, without spin–orbit coupling, averaged over magnetic domains. The plasma frequency is Drude's, unscreened. All electrons are taken to have one mean free path λ, which isn't calculated. Correlations that make electrons heavier are left out.", "These are the figures of the magnetic order that is given, and can change much with that order.", "Where Ce's 4f states lie at the Fermi level, their correlation can make the real velocity and plasma frequency far lower.", "The remaining notes are on the crystal's structure and ground state.", "A real form can lie above another if it is made at high pressure or temperature. DFT can also misrank two forms, as r²SCAN puts rutile above anatase, and hcp Co above bcc.", "r²SCAN leaves the 4f electron of trivalent Ce at the Fermi level, which can make an insulator a metal. A partly filled 4f shell has several states in r²SCAN, and a calculation can end in one that is up to 0.1 eV per atom above the lowest.", "r²SCAN can give a metal moments that are too large, or that the real one lacks, and can choose the wrong order."], "caution": "The crystal's structure or ground state is in some doubt; see the notes after the results.", "values": {"plasma_frequency_eV": 2.82, "rms_fermi_velocity_1e5_m_per_s": 3.71, "resistivity_times_mean_free_path_1e-16_ohm_m2": 23.7, "lowest_plasma_frequency_eV": 2.66, "highest_plasma_frequency_eV": 3.12, "resistivity_times_mean_free_path_along_best_axis_1e-16_ohm_m2": 19.6, "resistivity_times_mean_free_path_along_worst_axis_1e-16_ohm_m2": 26.4}, "structure": {"cell": {"a": 4.061, "c": 10.136}, "sites": [["Ce", "2a", 0, 0, 0], ["Ni", "4d", 0, 0.5, 0.25], ["As", "4e", 0, 0, 0.3662]], "relaxed_in": "r²SCAN", "starting_structure": "a calculated one from the Materials Project"}, "ground_state": {"method": "r²SCAN", "program": "dft", "energy_above_hull_meV_per_atom": 38, "magnetic_order": "antiferromagnetic"}, "notes_on_the_results": {"notes": ["The plasma frequency is 2.66 eV in the ab plane and 3.12 along c, with a root mean square of 2.82. On their own k-mesh, these sums have 0.37 states per eV and atom at the Fermi level.", "The resistivity times λ is 26.4 × 10⁻¹⁶ Ω m² in the ab plane and 19.6 along c, with a harmonic mean of 23.7.", "The remaining notes are on the crystal's structure and ground state.", "The crystal lies 38 meV per atom above another structure of this formula, one from the Materials Project in space group P4/nmm."]}, "run_times": {"this_property": ["r²SCAN single point with band energies, 5 runs (20 atoms, 288 k-points, spin-polarised): from 3.0 min (bands at 55 k-points) to 4.8 min (bands at 320 k-points) on 16 vCPUs (AMD EPYC), summing to 20 min.", "BoltzTraP2, band interpolation and Boltzmann transport, 3 runs (20 atoms, 26 bands): from 5 s (55 irreducible k-points) to 7 s (292 irreducible k-points) on 4 vCPUs (Intel Xeon), summing to 18 s.", "Together these used 5.3 vCPU-hours."]}}